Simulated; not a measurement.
{"formula": "Ba3TiTa4O15", "space_group": "Pc", "property": "band gap", "method": {"name": "HSE06, without phonons or spin–orbit coupling, but for the values that name the coupling", "program": "dft", "known_error": "In our tests on 25 oxides of early transition metals to which it gave 2 to 4 eV, HSE06 missed the measured gap, mostly an edge of absorption, by 0.4 eV on average, and was usually too wide."}, "notes": ["HSE06's band edges were sought on its k-mesh, at points where the ground state's bands lie at or near their edges, and where its own levels pointed to a narrower gap. So a place that symmetry doesn't fix is usually taken from those bands, and is only rough.", "The change that spin–orbit coupling makes to the gap is from HSE06 made self-consistent with it.", "Coordinates of k are in the reciprocal axes of the conventional cell."], "structure": {"cell": {"a": 3.979, "b": 12.619, "c": 12.558, "beta": 90.14}, "sites": [["Ba", "2a", 0, 0.0662, 0], ["Ba", "2a", 0.0001, 0.401, 0.3533], ["Ba", "2a", 0.0053, 0.2477, 0.6584], ["Ti", "2a", 0.4724, 0.1708, 0.4498], ["Ta", "2a", 0.4995, 0.325, 0.879], ["Ta", "2a", 0.5042, 0.4626, 0.5912], ["Ta", "2a", 0.5065, 0.0365, 0.7408], ["Ta", "2a", 0.4875, 0.2498, 0.1666], ["O", "2a", 0.0125, 0.0423, 0.7396], ["O", "2a", 0.0129, 0.3269, 0.8687], ["O", "2a", 0.0125, 0.4592, 0.5839], ["O", "2a", 0.011, 0.2488, 0.1624], ["O", "2a", 0.0267, 0.1737, 0.4552], ["O", "2a", 0.5125, 0.4649, 0.947], ["O", "2a", 0.5116, 0.031, 0.3809], ["O", "2a", 0.5133, 0.182, 0.8021], ["O", "2a", 0.5132, 0.3888, 0.7298], ["O", "2a", 0.5135, 0.3233, 0.5186], ["O", "2a", 0.5157, 0.1073, 0.5936], ["O", "2a", 0.5136, 0.0934, 0.1568], ["O", "2a", 0.5159, 0.2419, 0.0067], ["O", "2a", 0.5165, 0.405, 0.1728], ["O", "2a", 0.5169, 0.2513, 0.3195]], "relaxed_in": "r²SCAN", "starting_structure": "a calculated one from the Materials Project"}, "values": {"band_gap_eV": 3.89, "gap_type": "indirect", "valence_top_at": "zone-boundary point k = (0.5, 0.5, 0)", "conduction_bottom_at": "near k = (0, 0.04, 0.41)", "least_direct_gap_eV": 4.46, "least_direct_gap_at": "near k = (0, 0.04, 0.41)", "band_gap_with_spin_orbit_eV": 3.85, "least_direct_gap_with_spin_orbit_eV": 4.39}, "ground_state": {"method": "r²SCAN", "program": "dft", "energy_above_hull_meV_per_atom": 7, "band_gap_eV": 2.92, "band_gap_with_spin_orbit_eV": 2.88, "magnetic_order": "none"}, "run_times": {"this_property": ["HSE06 single point with band energies (46 atoms, 20 k-points, bands at 8 k-points): 99 s on 32 vCPUs (AMD EPYC).", "HSE06 single point with band energies (46 atoms, 6 k-points, bands at 2 k-points): 56 s on 16 vCPUs (AMD EPYC).", "HSE06+SOC single point with band energies (46 atoms, 6 k-points, bands at 2 k-points): 8.0 min on 32 vCPUs (AMD EPYC).", "Together these used 5.4 vCPU-hours."]}}